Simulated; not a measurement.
{"formula": "Na3BP2", "space_group": "P2_1/c", "property": "point defect", "of": {"defect": "interstitial H"}, "method": {"name": "HSE06 supercell at one k-point, with the atoms held where r²SCAN left them after a search in PBEsol, and corrected for its size", "program": "VASP 6.6.1, with our DFT code for the band gap and the permittivities, and pydefect 0.10.1 for the correction", "known_error": "Hydrogen's levels were 0.09 eV from measured ones on average in eight semiconductors."}, "notes": ["Charges from +1 to −1 were calculated, in a supercell of 72 atoms whose images lie 11.6 Å apart. There, at one mean-value k-point, away from Γ, VASP relaxed twelve defect structures with PBEsol, and then, with r²SCAN, the best at each charge that the defect held. A relaxation stops, often at its first step in the second functional, once it is predicted to gain under 4 meV more in the first or 8 meV in the second, and that gain is counted. One that runs out of steps may have up to 50 meV left. The size correction (after Kumagai and Oba) uses a static permittivity of 7.0 to 12.3 by axis.", "Only its likeliest places were calculated, so a lower one may have been missed. Only the nearest neighbours are listed, so longer bonds may be left out.", "The remaining notes are on the crystal's structure and ground state.", "The gap in r²SCAN is typically 20 to 30% too narrow, by our tests."], "caution": "Some of these results are doubtful; see the notes after them.", "values": {"host_band_gap_eV": 2.61, "stable_charges": [1, -1], "transition_levels": [{"charges": "+1/-1", "above_valence_band_eV": 1.01, "below_conduction_band_eV": 1.6}]}, "structure": {"cell": {"a": 6.97, "b": 9.227, "c": 9.112, "beta": 110.91}, "sites": [["Na", "4e", 0.2226, 0.0258, 0.3898], ["Na", "4e", 0.2417, 0.0676, 0.9761], ["Na", "4e", 0.2628, 0.7144, 0.1823], ["B", "4e", 0.226, 0.1715, 0.6821], ["P", "4e", 0.002, 0.7241, 0.3644], ["P", "4e", 0.4475, 0.0605, 0.732]], "relaxed_in": "r²SCAN", "starting_structure": "a measured one from the Crystallography Open Database"}, "ground_state": {"method": "r²SCAN", "program": "our DFT code", "energy_above_hull_meV_per_atom": 6, "magnetic_order": "none"}, "notes_on_the_results": {"notes": ["VASP then ran HSE06 on three of the defect's structures and on the perfect cell, with the atoms held. Those are the states that were stable in r²SCAN or might become so, and the hybrid hasn't tested any other charge. The valence-band top is the perfect cell's highest level, moved by r²SCAN's step from its k-point to the true top, and the gap of 2.6 eV is HSE06's by our DFT code.", "As the Fermi level rises through the gap, the defect's charge goes from +1 to −1. (+1/−1) lies 1.01 eV above the valence-band top and 1.60 eV below the conduction-band bottom. It takes more than one electron at once (negative U), and there the charge 0 lies 0.24 eV higher.", "Counting from the valence-band top, the study from r²SCAN's energies, in the same gap, has (+1/−1) at 0.98 eV.", "At a charge of +1, it has 1 P at 1.44 Å, and one Na atom has moved 0.7 Å away from it. At a charge of −1, it has 1 B at 1.23 Å, and one B atom has moved 0.7 Å towards it.", "HSE06 often makes so wide a gap too narrow, by a few tenths of an eV or, in the widest, by over 2 eV, so levels may lie further from one edge or both than is given, and one just inside the true gap may be missed.", "The remaining notes are on the crystal's structure and ground state.", "An estimate puts this formula's other structure higher. It rests on a stored DFT result in our DFT code's r²SCAN+rVV10, shifted by a fit to the scale of our DFT code's r²SCAN. Only the shift depends on a structure that a learned potential relaxed."]}, "run_times": {"this_property": ["Our DFT code, r²SCAN single point (24 atoms, 20 k-points): 23 s on 4 vCPUs (AMD EPYC 7R43).", "Our DFT code, HSE06 single point with band energies (24 atoms, 20 k-points, bands at 4 k-points): 3.0 min on 32 vCPUs (Intel Xeon).", "Our DFT code, r²SCAN single point with band energies (24 atoms, 40 k-points, bands at 4 k-points): 9 s on 16 vCPUs (AMD EPYC).", "Our DFT code, r²SCAN DFPT Γ-point phonons, permittivity and Born charges with their ground state (24 atoms, 24 k-points, further k-points of its own for the field's response): 60 s on 16 vCPUs (AMD EPYC).", "pydefect, finite-size charge corrections, 14 runs: 2 to 3 s each on 4 vCPUs (AMD EPYC), summing to 29 s.", "Its runs, timed or not, include those on the perfect crystal, and the semilocal search for the defect's structures."]}}